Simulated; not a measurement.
{"formula": "KCr3O5", "space_group": "C2/m", "property": "band gap", "method": {"name": "HSE06, without phonons or spin–orbit coupling", "program": "dft", "known_error": "In our tests on 44 magnetic insulators of 3d metals, HSE06 missed the measured gap, mostly an edge of absorption, by 0.7 eV on average, and was usually too wide."}, "notes": ["The least direct gap is taken within one spin.", "Excitations within a partly filled d shell can absorb light far below this gap.", "The remaining notes are on the crystal's structure and ground state.", "r²SCAN+U can choose the wrong magnetic order, or give one to a crystal that really has none."], "caution": "The crystal's structure or ground state is in some doubt; see the notes after the results.", "structure": {"cell": {"a": 16.38, "b": 2.974, "c": 10.102, "beta": 123.78}, "sites": [["K", "4i", 0.2461, 0, 0.3195], ["Cr", "2a", 0, 0, 0], ["Cr", "2c", 0, 0, 0.5], ["Cr", "4i", 0.3385, 0, 0.1104], ["Cr", "4i", 0.4727, 0, 0.721], ["O", "4i", 0.068, 0, 0.8817], ["O", "4i", 0.0954, 0, 0.4263], ["O", "4i", 0.2361, 0, 0.8838], ["O", "4i", 0.4195, 0, 0.8502], ["O", "4i", 0.4338, 0, 0.3479]], "relaxed_in": "r²SCAN+U (U = 1 eV on Cr)", "starting_structure": "a guess, made by putting other elements into another crystal's structure, and relaxing or resizing it with learned potentials"}, "values": {"band_gap_eV": 4.17, "gap_type": "between opposite spins", "valence_top_at": "Γ", "conduction_bottom_at": "Γ", "least_direct_gap_eV": 4.19, "least_direct_gap_at": "Γ", "sizes_of_the_largest_moments_within_atomic_spheres_μB": {"Cr": 2.48}}, "ground_state": {"method": "r²SCAN+U", "program": "dft", "energy_above_hull_meV_per_atom": 0, "band_gap_eV": 2.66, "magnetic_order": "ferrimagnetic", "kind_of_order_is_decided_in_this_method": false}, "notes_on_the_results": {"notes": ["The valence top is in the minority spin, and the conduction bottom in the other.", "The remaining notes are on the crystal's structure and ground state.", "The magnetic order is undecided, since the lowest states are too close to rank with confidence."]}, "run_times": {"this_property": ["HSE06 single point with band energies (18 atoms, 48 k-points, bands at 6 k-points, spin-polarised): 57 s on 16 vCPUs (Intel Xeon)."]}}